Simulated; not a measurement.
{"what": "Modifying a surface, as before an etch: added O, on a rearranged form of bare C54-TiSi₂(001)", "coverage": "1 O atom in the cell, which is 0.6 per nm², or 1/8 for each (1×1) cell of the unreconstructed face", "series": "The coverage changes, through 1, 6, 8, 12, 18, 24 and 36 in the cell.", "method": "Plane-wave PAW DFT in our DFT code, with a smooth cutoff centred on 570 eV, a Γ-centred 3×3 mesh, a dipole correction, and Gaussian smearing of 0.2 eV, extrapolated to zero. Slabs and gases were relaxed in r²SCAN+rVV10. RPBE and rev-vdW-DF2 are single points on the r²SCAN+rVV10 structures and lattice, and of those only rev-vdW-DF2 has dispersion. The cell keeps the untreated lattice, so a modified layer can be strained. Energies have no zero-point, thermal or spin–orbit terms, and none is a barrier. Each slab's energy had a search for lower electronic states, spin-polarised ones included. Each gas is the lowest of a few shapes, in each functional's own lowest spin, which needn't be the measured ground state.", "starting_surface": "Ti₃₂Si₆₄, over 156.7 Å². The slab was cut from the bulk crystal, with 4 atomic layers. The lowest 2 are held at the bulk's places. This four-layer slab takes a slight (2×1) distortion, which is calculated and not a measured one. All that, and any count in its name, describes the surface as it was first made. A further search with nothing added, on learned potentials and then in DFT, found a rearranged form, which is the start here. Its energy against the first, in eV a cell, is -1.05 in r²SCAN+rVV10, -0.67 in RPBE and -0.69 in rev-vdW-DF2. Back bonds broken: 12 Si–Ti and 5 Si–Si. New ones: 1 Ti–Ti, 6 Si–Si and 7 Si–Ti. Atoms other than H, N, O, S and halogens that lie over 1.2 Å from the first places that they best match: 5 Si (up to 3.8 Å; 1 lifted, by up to 1.5) and 2 Ti (up to 3.9 Å). Its top, from which heights count, lies 1.5 Å above the first form's. A real surface needn't have this form.", "search": "Basin hopping with short anneals, on the learned potentials PET-MAD-XS and PET-MAD-S (1.6), which have no spin, tried 4,869 structures, with the added atoms on the surface, in its bonds and beneath it. The lowest from a search that began on the surface as it was first made was a start and a candidate too. The lowest structures with other added elements were also tried here, first on a learned potential. The surface's own atoms could move, but none was added or lost. A structure didn't count if a molecule had come off, if two like added atoms had bonded, if one lay among the held atoms, or if it stood over 6 Å above the starting top. DFT calculated 18 of them and relaxed 8, with PET-MAD-S choosing the optimiser's steps. DFT ranked them without spin, apart from the few that had a search for lower states. The lowest in this cell needn't be the real surface's form, nor one that it can reach.", "known_errors": "This surface's values haven't been checked against measurements. On elemental metals, r²SCAN+rVV10 overbound 14 measured adatoms by a mean 12% of their bonds (0.41 eV), and RPBE erred by 5%. Against nine measured enthalpies of reactions among main-group gases, the bare electronic energies were off by a mean 2% (0.16 eV) in r²SCAN+rVV10, 8% in RPBE, 5% in rev-vdW-DF2 and 2% in HSE06. Against four of tungsten's fluorides, which also lack spin–orbit coupling, r²SCAN+rVV10 overbound by a mean 7% (0.9 eV). Removal energies haven't been checked against measurements, and aren't etch rates. They can jump by several eV between coverages, with how well the hole heals. Of about 1,600 whose remaining atoms another calculation also reached, a fifth were over 10% lower with the rest in its lowest known form. RPBE's removal energies can be far below the others'. In one test each on Si, TiN and HfO₂, relaxing the slabs in RPBE at its own volume raised them by 1, 5 and 19% (up to 0.65 eV), which closed under a fifth of that difference. A second search, twice as hard and from another seed, ended over 0.05 eV a cell above or below the first in 3 of 78 plain overlayers, and in 33 of 76 rebuilt layers. Those 33 differed by a median 3% of the mean reaction energy (0.04 eV), and four by over 10%. On the same structures and one k-point, VASP differed from our DFT code by a mean 0.7% in both 173 reaction energies (0.01 eV) and 100 removal energies (0.03 eV). Lower structures can still have been missed. A rebuilt layer's shift of levels depends on the structure that its search ended in, which all the methods share. In 76 such layers a second search moved it by a mean 22% (0.24 eV) in r²SCAN+rVV10, and by up to 2 eV, with a change of sign. It moved 78 plain overlayers' shifts by a mean 4%, and seven of those by 0.05 to 0.5 eV.", "lowest_structure_in_r²SCAN+rVV10": "Back bonds broken in the cell: 1. Added atoms that lie beneath a neighbour: 0.", "reaction_energies_eV (negative is downhill)": [{"reaction": "1/2 O₂(g) → O(surface)", "mean_from_the_starting_surface": {"r²SCAN+rVV10": -4.59, "RPBE": -3.81, "rev-vdW-DF2": -4.39}, "methods_on_its_sign": "they agree"}, {"reaction": "O(g) → O(surface)", "mean_from_the_starting_surface": {"r²SCAN+rVV10": -7.42, "RPBE": -6.7, "rev-vdW-DF2": -7.47}, "methods_on_its_sign": "they agree"}, {"reaction": "H₂O(g) → O(surface) + H₂(g)", "mean_from_the_starting_surface": {"r²SCAN+rVV10": -2.1, "RPBE": -1.45, "rev-vdW-DF2": -1.96}, "methods_on_its_sign": "they agree"}], "taking_off_an_atom": {"about": "The energy to take one atom of the surface into the gas, alone or with ligands from within 5 Å. PET-MAD-S ranked up to 12 unlike atoms that have enough within that reach, mostly with only their own and the nearest others, and DFT relaxed what the easiest of those left behind. That had no further search, so each value is an upper bound on its reaction's energy in this cell. A lone atom was taken from a modified site. Bonds and moves are net changes, since a like atom can drop into the hole. Only these products were tried.", "from_this_surface": [{"leaves_as": "Ti(g)", "its_unpaired_electrons_in_r²SCAN+rVV10": 4, "energy_eV": {"r²SCAN+rVV10": 7.21, "RPBE": 6.74, "rev-vdW-DF2": 7.51}, "methods_on_the_sign": "they agree", "bonds_cut": {"Ti–Ti": 1, "Si–Ti": 4, "Ti–O": 1}, "net_bonds_gained_by_the_rest": {"Si–Si": 2}, "atoms_tried": 2, "largest_move_of_the_rest_Å": 0.93}, {"leaves_as": "SiO(g)", "its_unpaired_electrons_in_r²SCAN+rVV10": 0, "energy_eV": {"r²SCAN+rVV10": 4.4, "RPBE": 3.09, "rev-vdW-DF2": 3.85}, "methods_on_the_sign": "they agree", "bonds_cut": {"Si–Ti": 2, "Si–Si": 2, "Si–O": 1, "Ti–O": 2}, "net_bonds_gained_by_the_rest": {"Si–Si": 1}, "its_ligands": "It had none of its 1 ligand, and took 1 from other atoms.", "atoms_tried": 8, "largest_move_of_the_rest_Å": 0.45}], "from_the_starting_surface": [{"leaves_as": "Ti(g)", "its_unpaired_electrons_in_r²SCAN+rVV10": 4, "energy_eV": {"r²SCAN+rVV10": 6.74, "RPBE": 6.46, "rev-vdW-DF2": 7.1}, "methods_on_the_sign": "they agree", "bonds_cut": {"Ti–Ti": 1, "Si–Ti": 6}, "atoms_tried": 8, "largest_move_of_the_rest_Å": 0.59}]}, "the_modified_layer": {"about": "All in r²SCAN+rVV10, as means over each group. For the surface's own atoms, two numbers are the values before and after the modification. Bonds are judged by distance. A back bond joins two of the starting surface's atoms, other than H and terminal groups, and counts as broken once it's 25% longer or another atom has gone into it. ICOHP (more negative for a stronger covalent bond, and not a bond energy) and the bond order ICOBI come from our DFT code's own, still provisional projection, and compare only between bonds of the same elements. Bader's charges are left out where their basins are in doubt. Löwdin's depend on the projection, and show only trends.", "added_atoms": [{"atoms": "1 O, bonded to 1 Si and 2 Ti", "height_over_those_Å": 0.77, "Bader_charge_e": -1.5, "Löwdin_charge_e": -0.74, "O–Si": {"length_Å": 1.733, "ICOHP_eV": -6.94, "ICOBI": 0.64}, "O–Ti": {"length_Å": 2.027, "ICOHP_eV": -3.41, "ICOBI": 0.49}}], "lowest_and_highest_added_atom_over_the_starting_top_Å": [-0.82, -0.82], "mean_distance_to_the_nearest_like_added_atom_Å": {"O": 12.55}, "the_surface's_atoms": [{"atoms": "1 Si, bonded to 1 O of the added atoms", "rise_Å": 0.01, "Bader_charge_e": [-0.73, 0.16], "change_of_Löwdin_charge_e": 0.55, "back_bonds_an_atom": {"before": 5.0, "kept": 4.0, "broken": 1.0, "new": {"Ti": 1.0}}, "kept_back_bonds": {"to": "Si, Ti", "length_Å": [2.583, 2.54], "ICOHP_eV": [-3.0, -2.97], "ICOBI": [0.5, 0.468]}}, {"atoms": "2 Ti, bonded to 1 O of the added atoms", "rise_Å": 0.03, "Bader_charge_e": [1.18, 1.35], "change_of_Löwdin_charge_e": 0.13, "back_bonds_an_atom": {"before": 7.0, "kept": 6.5, "broken": 0.5}, "kept_back_bonds": {"to": "Si, Ti", "length_Å": [2.649, 2.697], "ICOHP_eV": [-1.91, -1.75], "ICOBI": [0.437, 0.402]}}], "broken_back_bonds_in_the_cell": 1}, "levels_eV": {"work_function_before_and_after": {"r²SCAN+rVV10": [4.5, 4.5], "RPBE": [4.3, 4.31], "rev-vdW-DF2": [4.58, 4.59]}, "its_change": {"r²SCAN+rVV10": 0.0, "RPBE": 0.01, "rev-vdW-DF2": 0.0}}, "other_structures": {"others_that_r²SCAN+rVV10_relaxed_to_within_0.01_to_0.2_eV_a_cell": 1}, "structure": {"about": "Relaxed in r²SCAN+rVV10, in Cartesian Å, and without its 48 deepest atoms.", "cell": [[12.547, 0.0, 0.0], [-1.763, 12.492, 0.0], [0.0, 0.0, 26.0]], "added": ["O 8.04 0.10 9.15"], "others": ["Si 4.16 10.18 10.01", "Si 7.88 9.88 9.21", "Si 7.48 4.06 9.21", "Si 0.00 11.55 9.19", "Ti 2.45 11.62 8.48", "Si -0.44 5.03 8.47", "Ti 10.35 10.09 8.45", "Si 8.66 7.88 8.45", "Ti 5.76 8.65 8.44", "Si 6.74 6.16 8.44", "Ti 4.99 4.03 8.43", "Si 0.45 9.42 8.41", "Ti 9.52 5.50 8.39", "Si 3.00 9.04 8.39", "Ti 8.13 12.25 8.39", "Si 11.28 7.50 8.38", "Si 5.28 11.40 8.38", "Ti 7.00 1.64 8.38", "Si 4.03 6.42 8.34", "Ti 1.36 7.01 8.33", "Si 2.12 4.57 8.32", "Si 4.36 1.62 8.22", "Si 9.35 2.92 8.19", "Si 12.44 0.13 8.19", "Si 0.09 3.57 6.44", "Ti 7.24 4.62 6.39", "Ti 8.08 9.40 6.36", "Ti -0.06 10.98 6.36", "Ti 2.80 3.10 6.33", "Si 3.40 0.48 6.32", "Ti 10.80 1.54 6.32", "Si 5.37 9.96 6.31", "Si 10.80 8.81 6.30", "Si 5.51 2.62 6.30", "Si 9.75 11.43 6.30", "Si 2.73 10.39 6.29", "Si 6.34 7.29 6.29", "Si 0.96 1.18 6.28", "Si 4.51 5.22 6.27", "Si 8.93 6.79 6.26", "Ti 6.15 0.04 6.26", "Si 10.03 4.14 6.25", "Ti 3.61 7.81 6.25", "Si 0.87 8.35 6.24", "Si 1.83 5.71 6.24", "Ti -0.86 6.24 6.22", "Si 7.15 11.99 6.19", "Si 8.08 2.00 6.18"]}, "run_times": ["r²SCAN+rVV10 relaxation of the starting surface in our DFT code, with other functionals' single points, 2 runs (96 atoms): 1,681 to 2,673 s each on 16 vCPUs (AMD EPYC, Intel Xeon).", "r²SCAN+rVV10 relaxations of a gas in our DFT code, with other functionals' single points, 6 runs (1 to 3 atoms): 29 to 800 s each on 8 vCPUs (AMD EPYC).", "r²SCAN+rVV10 relaxations with the treatment undone, in our DFT code (96 atoms): 203 s on 32 vCPUs (AMD EPYC).", "r²SCAN+rVV10 relaxations of the surfaces that products leave behind, in our DFT code, with other functionals' single points, 2 runs (95 to 96 atoms): 2,185 to 4,772 s each on 32 vCPUs (AMD EPYC, Intel Xeon).", "basin hopping on the learned potentials PET-MAD-XS and PET-MAD-S (1.6), 3 runs (97 atoms): 917 to 1,132 s each on 16 vCPUs (AMD EPYC).", "r²SCAN+rVV10 relaxations of a coverage's candidates in our DFT code, with other functionals' single points (97 atoms): 7,759 s on 32 vCPUs (AMD EPYC 9755).", "relaxations with a learned potential, and not DFT (97 atoms): 2 s on one shared H100."]}